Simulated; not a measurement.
{"formula": "Y2RuIrGa", "space_group": "Imm2", "property": "optical response and colour of a metal", "method": {"name": "r²SCAN", "program": "dft", "known_error": "In our tests on 21 metals, its reflectance near 633 nm missed the measured one by 4 percentage points in the median, but by 19 to 28 in copper, TiN and AuAl₂, and in an earlier test by 38 in VN."}, "notes": ["The spectrum is that of independent particles, without local fields or spin–orbit coupling. The free electrons' damping isn't calculated, but taken as 0.1 eV. The transitions between bands are smeared by 0.1 eV, and their lifetimes, which would smooth peaks and dips, are left out.", "A reflectance is a flat surface's at normal incidence, and the colour is that of its mirror reflection in daylight. They and ε are means over polarisations. The film is free-standing and has that mean ε, and the sunlight is AM1.5G. The sphere is far smaller than the wavelength, and a value for a range is a mean over photon energy. The dip is the lowest clear local minimum from 390 to 750 nm, and its place is only rough.", "The lowest plasmon is taken as the first energy at which ε₁ rises through zero with an ε₂ under 2, or under 5 if that zero is sharp. The strongest peak of energy loss can lie far higher. Over 8 eV ε₁ often grazes zero, so the plasmon can be many eV wide, and another zero could have counted. Its energy hasn't been tested against measurement."], "values": {"unscreened_plasma_energy_of_free_electrons_eV": 3.66, "least_unscreened_plasma_energy_over_polarisations_eV": 2.95, "polarisation_of_plasmon_and_onset": "along a", "lowest_plasmon_eV": 12.78, "interband_onset_eV": null, "reflectance_percent": {"450 nm": 47, "550 nm": 46, "633 nm": 50, "650 nm": 50}, "permittivity_at_633_nm": {"ε1": 1.9, "ε2": 15}, "dip_in_reflectance": {"wavelength_nm": 520, "reflectance_percent": 44}, "interband_ε2": {"0.5 eV": 54, "0.75 eV": 49, "1 eV": 35, "1.25 eV": 27, "1.5 eV": 20, "2 eV": 15, "3 eV": 17, "5 eV": 7.1}, "colour_CIELAB": {"L*": 74, "a*": 4, "b*": -1, "C*": 4}, "sunlight_absorbed_by_an_opaque_piece_percent": 45, "daylight_through_a_10_nm_film_percent": 31, "width_of_hyperbolic_range_eV": 0.0, "absorption_of_a_small_sphere_in_water_um2_per_um3": {"400 to 700 nm": 14, "700 to 1350 nm": 5.7}, "mean_interband_ε2_from_800_to_2500_nm": 37}, "structure": {"cell": {"a": 4.057, "b": 8.454, "c": 5.833}, "sites": [["Y", "4d", 0, 0.2964, 0], ["Ru", "2a", 0, 0, 0.2679], ["Ir", "2a", 0, 0, 0.7301], ["Ga", "2b", 0, 0.5, 0.5065]], "relaxed_in": "r²SCAN", "starting_structure": "a calculated one from the Open Quantum Materials Database"}, "ground_state": {"method": "r²SCAN", "program": "dft", "energy_above_hull_meV_per_atom": 0, "magnetic_order": "none"}, "notes_on_the_results": {"notes": ["The free electrons' plasma energy is 3.66 eV (4.7 along a, 3.0 along b and 3.0 along c). The plasmon is given for light polarised along a, where the crystal conducts best. That polarisation's ε₁ first rises through zero at 2.35 eV, but with an ε₂ of 11 that is too damped to count as a plasmon. The lowest zero that is sharp, or has little loss, is the plasmon at 12.78 eV.", "Up to 8 eV, the mean ε₂ of the transitions between bands has local peaks of 56 at 0.6 eV and 17 at 3.0 eV. For light polarised along a, the ε₂ of the transitions between bands is already over 1 at 0.3 eV, the lowest energy that is looked at, so no onset is given. A clear window, in which it stays under 1 just above the plasmon, is looked for only where the plasmon lies under 5 eV.", "At 633 nm, by axis, ε is −7.6 + 14i along a, 7.2 + 15i along b and 6.0 + 15i along c. Depending on the polarisation, it reflects 61% along a, 43% along b and 45% along c, a contrast of 18 points.", "The absorption of a small sphere of it in water has no strong, clear peak between 0.5 and 5 eV, but rises to 66 μm² per μm³ by 5 eV. The sphere's plasmon needs ε₁ near −3.5 and a small ε₂.", "From 0.40 eV to 2.34 eV, ε₁ is negative for one polarisation and positive for another, and that is the widest of several such stretches. But to count as hyperbolic it has to be larger in size than ε₂ in both, and no such range is 0.05 eV wide. Within that stretch it comes nearest at 1.92 eV, where ε is −8.3 + 15i along a, 7.1 + 14i along b and 5.4 + 15i along c."]}, "run_times": {"this_property": ["r²SCAN single point with independent-particle optics (5 atoms, 576 k-points, 50 empty bands): 7.5 min on 4 vCPUs (AMD EPYC)."]}}